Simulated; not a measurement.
{"formula": "Ca4Zn3Al", "space_group": "R-3m", "property": "plasma frequency and Fermi velocity", "method": {"name": "r²SCAN", "program": "The DFT code and BoltzTraP2 26.3.1", "known_error": "In our tests on 28 metals, its plasma frequencies missed the measured ones by 13% in the median and were mostly too high, most of all in the magnets Fe and FeSn, at 1.7 and 2.6 times the measured."}, "notes": ["BoltzTraP2 interpolated the bands from 826 irreducible k-points. The sums over the Fermi surface are at 300 K, without spin–orbit coupling. The plasma frequency is Drude's, unscreened. All electrons are taken to have one mean free path λ, which isn't calculated. Correlations that make electrons heavier are left out."], "values": {"plasma_frequency_eV": 5.63, "rms_fermi_velocity_1e5_m_per_s": 7.01, "resistivity_times_mean_free_path_1e-16_ohm_m2": 11.4, "lowest_plasma_frequency_eV": 5.59, "highest_plasma_frequency_eV": 5.64, "resistivity_times_mean_free_path_along_best_axis_1e-16_ohm_m2": 11.4, "resistivity_times_mean_free_path_along_worst_axis_1e-16_ohm_m2": 11.5}, "structure": {"cell": {"a": 5.191, "c": 25.505}, "sites": [["Ca", "6c", 0, 0, 0.1234], ["Ca", "6c", 0, 0, 0.3737], ["Zn", "3a", 0, 0, 0], ["Zn", "6c", 0, 0, 0.2478], ["Al", "3b", 0, 0, 0.5]], "relaxed_in": "r²SCAN", "starting_structure": "a calculated one from the Alexandria database"}, "ground_state": {"method": "r²SCAN", "program": "dft", "energy_above_hull_meV_per_atom": 44, "magnetic_order": "none"}, "notes_on_the_results": {"notes": ["The plasma frequency is 5.64 eV in the ab plane and 5.59 along c, with a root mean square of 5.63. On their own k-mesh, these sums have 0.61 states per eV and atom at the Fermi level.", "The resistivity times λ is 11.4 × 10⁻¹⁶ Ω m² in the ab plane and 11.5 along c, with a harmonic mean of 11.4."]}, "run_times": {"this_property": ["r²SCAN single point with band energies (8 atoms, 256 k-points, bands at 48 k-points): 15 s on 4 vCPUs (AMD EPYC).", "r²SCAN single point with band energies, 6 runs (8 atoms, 256 k-points): from 7 s (bands at 290 k-points) to 13 s (bands at 320 k-points) on 16 vCPUs (AMD EPYC), summing to 64 s.", "BoltzTraP2, band interpolation and Boltzmann transport, 4 runs (8 atoms, 5 bands): from 7 s (132 irreducible k-points) to 12 s (826 irreducible k-points) on 4 vCPUs, summing to 35 s.", "Together these used 20 vCPU-minutes."]}}